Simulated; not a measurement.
{"formula": "Mg6ZnCoO8", "space_group": "P4/mmm", "property": "magnetic ordering temperature, exchange couplings and magnons", "method": {"name": "r²SCAN linear response, with a classical Monte Carlo", "program": "The DFT code and UppASD 6.0.2", "known_error": "On insulators it came within a fifth of the measured ordering temperature for 10 of 16 in our first test, but within a quarter for only 3 of 11 in a second, where it gave 0.5 to 5 times the measured one."}, "notes": ["The spins are turned slightly, with all the electrons free to relax, and the energy is mapped on E = −Σ J e·e over pairs of unit vectors, so a positive J favours parallel spins.", "The magnons are from linear spin-wave theory without anisotropy.", "The response is on a k-mesh of 75 points, with 332 empty bands and a smearing of 0.05 eV.", "The response leaves out the U with which the crystal was relaxed.", "The Curie–Weiss temperature is much rougher than an ordering temperature, and can have the wrong sign where couplings compete.", "A coupling's neighbours are the number of such pairs that an atom of its first site has, on average.", "With the same couplings, quantum spins S would have mean-field and Curie–Weiss temperatures (S + 1)/S times as large as these classical ones.", "The remaining notes are on the crystal's structure and ground state.", "In our tests on oxides, the gap in r²SCAN with a U missed measured ones by 0.5 eV on average, and was about as often too wide as too narrow.", "r²SCAN+U can choose the wrong magnetic order, or give one to a crystal that really has none."], "caution": "Some of these results are doubtful; see the notes after them.", "structure": {"cell": {"a": 4.221, "c": 8.444}, "sites": [["Mg", "1a", 0, 0, 0], ["Mg", "1b", 0, 0, 0.5], ["Mg", "4i", 0, 0.5, 0.2501], ["Zn", "1c", 0.5, 0.5, 0], ["Co", "1d", 0.5, 0.5, 0.5], ["O", "2e", 0, 0.5, 0.5], ["O", "2f", 0, 0.5, 0], ["O", "2g", 0, 0, 0.2501], ["O", "2h", 0.5, 0.5, 0.25]], "relaxed_in": "r²SCAN+U (U = 2.3 eV on Co)", "starting_structure": "a calculated one from the Materials Project"}, "values": {"neel_temperature_K": 171, "mean_field_temperature_K": 352, "curie_weiss_temperature_K": -339, "model_keeps_the_order": true, "magnon_bandwidth_meV": 65, "fastest_magnon_speed_km_per_s": 29, "slowest_magnon_speed_km_per_s": 4.4, "mean_spins_with_what_they_induce_μB": {"Co": 2.89}, "chief_couplings": [{"pair": "Co–Co", "distance_Å": 4.22, "neighbours": 4, "spins": "opposed", "J_meV": -22.3}, {"pair": "Co–Co", "distance_Å": 5.97, "neighbours": 4, "spins": "parallel", "J_meV": -0.26}, {"pair": "Co–Co", "distance_Å": 8.44, "neighbours": 4, "spins": "parallel", "J_meV": 0.7}, {"pair": "Co–Co", "distance_Å": 8.44, "neighbours": 2, "spins": "parallel", "J_meV": 0.1}]}, "ground_state": {"method": "r²SCAN+U", "program": "dft", "energy_above_hull_meV_per_atom": 12, "magnetic_order": "antiferromagnetic"}, "notes_on_the_results": {"notes": ["In this calculation it is an insulator.", "All of one atom's couplings add up to: Co +90.9 meV. In such a sum each counts as positive where it favours this order. The model fades them out between 7 and 14 Å, and each sum is of the faded ones, though the chief couplings are given whole. In the model, parallel spins lie 89 meV per spin above this order, with the structure held.", "In the model this order is stable against every small turn, so no spiral, canting or other order lies lower.", "In one direction its order has next to no stiffness, since its layers or chains are hardly coupled or since couplings cancel, and a lone layer or chain of such spins never quite orders. So the Monte Carlo's figure is only an estimate: the temperature at which the order spreads across the finite sample that was simulated, or across one of its layers. Whether and where the real crystal orders would depend on its anisotropy and on quantum fluctuations, which are left out."]}, "run_times": {"this_property": ["r²SCAN single point (32 atoms, 60 k-points, spin-polarised, light settings): 15 s on 16 vCPUs (AMD EPYC).", "r²SCAN single point with exchange couplings (32 atoms, 75 k-points, spin-polarised): 5.6 min on 16 vCPUs (AMD EPYC).", "UppASD, classical Heisenberg Monte Carlo temperature scan with the model's ground state and spin waves (2 spins and 78 couplings per cell, supercells of some thousands of spins): 32 s on 16 vCPUs (Intel Xeon).", "Together these used 1.7 vCPU-hours."]}}